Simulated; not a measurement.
{"formula": "La2O3", "space_group": "P-3m1", "property": "the elastic constants, and the bulk, shear and Young's moduli", "method": {"name": "small strains, starting from the crystal as relaxed in r²SCAN", "program": "VASP 6.6.1", "run_in": "r²SCAN", "as_run": ["VASP strained the relaxed crystal, in r²SCAN."], "by_quantity": ["bulk modulus: r²SCAN, Hill's mean"], "in_general": "The cell is strained slightly along each independent direction, its atoms are relaxed, and the elastic constants are read from the stresses, in the ground state's own method and magnetic order. The moduli are Hill's means for a dense polycrystal at 0 K. They say how a perfect crystal gives at first, and nothing of when it yields or breaks. Our DFT code, VASP or ABINIT gives the forces and stresses, and our own scripts fit the constants to them. Outside our DFT code they also relax the atoms, and they correct VASP's stress for its cutoff."}, "notes": ["VASP strained the relaxed crystal, in r²SCAN."], "caution": "Some of these results are doubtful; see the notes after them.", "structure": {"cell": {"a": 3.935, "c": 6.119}, "sites": [["La", "2d", "1/3", "2/3", 0.2463], ["O", "1a", 0, 0, 0], ["O", "2d", "1/3", "2/3", 0.6461]], "relaxed_in": "r²SCAN", "starting_structure": "a calculated one from the Materials Project"}, "values": {"bulk_modulus_in_GPa": 122, "shear_modulus_in_GPa": 43, "Young's_modulus_in_GPa": 114}, "notes_on_the_results": {"notes": ["Elastic constants in GPa (atoms relaxed under strains of about 1%, x along a and y in the plane of a and b): C₁₁ = 212, C₁₂ = 126, C₁₃ = 85.1, C₃₃ = 134, C₄₄ = 63.6, C₁₄ = 31.7.", "A polycrystal, by Hill's mean: bulk modulus 122 GPa, shear modulus 42.5 GPa, Young's modulus 114 GPa, Poisson's ratio 0.34. The crystal is so anisotropic that the mean is only a rough guide, since Reuss's and Voigt's bounds put the shear modulus between 33.6 and 51.4 GPa."]}, "run_times": {"this_calculation": ["The learned potential PET-OMat, finite-difference Hessian to precondition DFT's relaxation, 4 runs (5 atoms): 11 to 12 s each on 4 vCPUs (AMD EPYC), summing to 47 s.", "VASP, r²SCAN relaxation in a fixed cell for the elastic constants, 4 runs (5 atoms, 288 k-points, 3 steps): 2.1 to 3.2 min each on 16 vCPUs, summing to 11 min.", "Together these used 2.9 vCPU-hours."]}}